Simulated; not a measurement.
{"step": "CH3OH* → CH2OH* + H*", "covered_by": "Cl*, 8 in the cell, or 7.8 a nm²", "face": "Ir(111)", "about": "Part of a network of reactions for the thermal atomic layer deposition of Ir on itself. The slab was cut from the crystal at rev-vdW-DF2's lattice (a = 3.859 Å), and is 11.1 Å thick, with its lowest 67% of atoms held. In rev-vdW-DF2's tests of this slab with Cl, CO and an adatom, a finer k-mesh than the energies' moved an energy of adsorption by up to 0.02 eV (1.0%), a wider cell (where the site was the same) by 0.05 eV (2.3%), and more held layers by 0.06 eV (2.9%), where the percentages are of those energies' mean size.", "method": "Plane-wave PAW DFT in our DFT code. rev-vdW-DF2 made the structures and vibrations, from starts that learned potentials proposed, and r²SCAN+rVV10, optB88-vdW and RPBE are single points on those structures. optB88-vdW is close kin to rev-vdW-DF2, so their agreement shows little. RPBE has no dispersion, so it binds large fragments too weakly, to the slab and to each other. A star marks what is adsorbed. Energies are electronic, with no zero-point energy unless they say so. PET-MAD ran with D3 dispersion. The slab is Ir96, with its lowest 64 atoms held, in a cell of 1.03 nm² by 27.5 Å, with a dipole correction. Its k-mesh is 2×2 shifted for structures and 3×3 shifted for energies, which are extrapolated from a Gaussian smearing of 0.2 eV. Each energy had a search for lower electronic states. rev-vdW-DF2's also tested for a magnet, and the other methods have spin only where it found one. In a bond or a structure the slab's atoms are marked (s) and the layer's (l), and z is from the slab's highest atom under the layer alone. Atoms count as bonded within 1.22 times the sum of their covalent radii plus 0.1 Å, and hollows of different stacking aren't told apart. Wavenumbers are with the slab held still, so by the reduced mass the stretch of a bond to one of its atoms is too low, by up to about half where that atom is much the lighter. The layer is held still too, so the stretch of a heavy atom's bond to one of its light atoms can be several times too low. The layer's copies are spectators, and whatever the equation names is added to them. Every structure has that same count, which stay whole on the slab but are arranged anew, and its energy is taken against the layer alone, as its own search arranged it, which needn't be the lowest way. What is added can squeeze the spectators into the rest of a small cell, which can cost more than on a wide face at this coverage. Only a metal atom that is added, bare or in a complex, may bond to spectators, and not if one of its ligands is their like. Any other bond to one counts as another species, and so as another step. Whether such a layer would form, or last at a process's temperature, isn't tested here. Each reactant and product is at its lowest found, in a cell of its own with the whole layer.", "the_layer_alone_in_rev-vdW-DF2": {"copies_by_their_bonds": {"Cl to 1 Ir": 4, "Cl to 3 Ir": 4}}, "search": "The learned potential PET-MAD began 18 scans and 40 guesses with the bonds half made, tried tops in 112 further arrangements of the spectators, and refined the lowest. DFT tried 3 of its lowest paths, and a lower one may exist. Moves between sites, of the spectators too, are taken to be faster than the step.", "known_errors": ["Against 15 barriers of small molecules on Ru, Rh, Ir and NiAl, derived from measurements (three are those of functionals that match molecular beams, one of them RPBE), the mean absolute error was 0.41 eV (46% of the mean size) in rev-vdW-DF2, 0.50 (55%) in r²SCAN+rVV10, 0.35 (39%) in optB88-vdW and 0.16 (18%) in RPBE. On average rev-vdW-DF2 put the 7 from the gas 0.56 eV (77%) too low, the 5 splittings on the surface 0.29 eV (31%) too low and the 3 recombinations 0.28 eV (22%) too high. In rev-vdW-DF2, 29 differences between them of over 0.2 eV (0.87 on average) were 58% off, and 86% had the right sign. So rev-vdW-DF2 missed our pass mark (0.2 eV and 25%, with differences under 50% off and 85% right in sign). RPBE met it. Trends between faces are barely tested. No measured case had a halogen, a precursor or a large ligand, or was on Mo or a silicide.", "That check is of clean faces. Among spectators only two values were checked, water's binding among O on Ru and CO's barrier to burning among O on Rh (with 0.44 of a layer, against the measured 0.5), and the mean absolute error was 0.18 eV (20% of the mean size) in rev-vdW-DF2, 0.33 (37%) in r²SCAN+rVV10, 0.18 (21%) in optB88-vdW and 0.27 (30%) in RPBE. These are too few for a pass.", "A lower arrangement may exist. A fragment that is no step's reactant has seldom had such a start.", "Of 161 random states and tops on covered faces, a search twice as long from another seed found one lower by over 0.1 eV for 29 (18%), by 1.12 eV at most, and only a higher one for 25. It found one for 1 of the 2 that had none.", "In 14 random cases with no spin in the narrower cells, VASP's r²SCAN+rVV10 gave the saddles' heights over their two ends within 0.008 eV of this program's on average (1.0% of their mean size), and 0.04 eV at worst."], "outcome": "The top is a saddle that was converged on DFT's forces, with a negative curvature along its mode. DFT relaxations from its two sides gave the structures before and after it. Those could stop at 0.05 eV/Å, so either may be a shelf and no true minimum.", "top_above_the_reactants_eV": {"covered": {"rev-vdW-DF2": 1.08, "r²SCAN+rVV10": 1.16, "optB88-vdW": 1.15, "RPBE": 1.09, "range": "0.08 eV, 7% of their mean size (0.08 eV without RPBE)"}, "clean": {"rev-vdW-DF2": 0.72, "r²SCAN+rVV10": 0.75, "optB88-vdW": 0.81, "RPBE": 0.75}}, "top_above_the_free_molecule_eV": {"covered": {"rev-vdW-DF2": 0.47, "r²SCAN+rVV10": 0.35, "optB88-vdW": 0.46, "RPBE": 1.48, "range": "1.13 eV, 164% of their mean size (0.12 eV without RPBE)", "signs": "agree"}, "clean": {"rev-vdW-DF2": 0.02, "r²SCAN+rVV10": -0.15, "optB88-vdW": 0.08, "RPBE": 0.71}}, "top_above_the_products_eV": {"covered": {"rev-vdW-DF2": 0.57, "r²SCAN+rVV10": 0.58, "optB88-vdW": 0.6, "RPBE": 0.34, "range": "0.26 eV, 50% of their mean size (0.03 eV without RPBE)"}, "clean": {"rev-vdW-DF2": 0.95, "r²SCAN+rVV10": 1.07, "optB88-vdW": 0.97, "RPBE": 0.76}}, "reaction_energy_eV": {"covered": {"rev-vdW-DF2": 0.51, "r²SCAN+rVV10": 0.58, "optB88-vdW": 0.55, "RPBE": 0.75, "range": "0.24 eV, 40% of their mean size (0.07 eV without RPBE)", "signs": "agree"}, "clean": {"rev-vdW-DF2": -0.22, "r²SCAN+rVV10": -0.32, "optB88-vdW": -0.16, "RPBE": -0.01}}, "rise_of_the_top_from_the_clean_face_eV": {"rev-vdW-DF2": 0.46, "r²SCAN+rVV10": 0.5, "optB88-vdW": 0.37, "RPBE": 0.77, "range": "0.40 eV, 76% of their mean size (0.13 eV without RPBE)", "signs": "agree"}, "rates": {"about": "By transition-state theory, at kT/h over the highest in free energy of the top and the two sides, with no tunnelling, diffusion or count of equivalent paths. Where two fragments meet, a constant is per site, and is to be multiplied by both coverages. The adsorbate's atoms vibrate harmonically on a rigid slab, with imaginary modes and those under 50 cm⁻¹ raised to that, which understates the entropy of what is loosely bound. They leave out the layer's own vibrations and the entropy of its arrangements.", "°C": [200, 300, 400], "forward": {"rev-vdW-DF2_zero_point_change_to_the_top_eV": -0.14, "rev-vdW-DF2_prefactor_over_the_top_at_300_°C_per_s": "1.0e+13", "log10_rate_constant_per_s": {"rev-vdW-DF2": [3.0, 4.8, 6.1], "r²SCAN+rVV10": [2.1, 4.0, 5.4], "optB88-vdW": [2.2, 4.2, 5.5], "RPBE": [2.8, 4.7, 6.0], "range": [0.9, 0.8, 0.7], "range_without_RPBE": [0.9, 0.8, 0.7]}}, "backward": {"rev-vdW-DF2_zero_point_change_to_the_top_eV": -0.04, "rev-vdW-DF2_prefactor_over_the_top_at_300_°C_per_s": "7.1e+13", "log10_rate_constant_per_s": {"rev-vdW-DF2": [8.1, 9.2, 10.0], "r²SCAN+rVV10": [8.0, 9.1, 9.9], "optB88-vdW": [7.8, 9.0, 9.8], "RPBE": [10.6, 11.3, 11.7], "range": [2.8, 2.3, 1.9], "range_without_RPBE": [0.3, 0.2, 0.2]}}, "from_the_gas": {"about": "Of an ideal gas that is trapped at every collision, and then either leaves or takes this step, on 15 sites a nm². It assumes a free way to where the path begins, which may be a ready hole in the layer, so the real chance may be orders of magnitude lower.", "collisions_per_site_and_s_at_10_Pa": [14000.0, 13000.0, 12000.0], "log10_chance_per_collision_if_the_way_in_is_free": {"rev-vdW-DF2": [-8.6, -7.8, -7.1], "r²SCAN+rVV10": [-7.3, -6.7, -6.2], "optB88-vdW": [-8.5, -7.6, -7.0], "RPBE": [-19.4, -16.6, -14.7], "range": [12.1, 9.9, 8.5], "range_without_RPBE": [1.3, 1.1, 0.9]}}}, "in_rev-vdW-DF2": {"apart": {"CH3OH*": "O to 1 Ir", "CH2OH*": "C to 1 Ir; O to 1 Ir", "H*": "H to 1 Ir"}, "along_the_path": {"before": {"eV_against_the_top_on_the_structures_mesh": -0.53, "parting_C1–H3_Å": 1.18, "bonded": "H to 1 Ir"}, "top": {"eV_against_the_top_on_the_structures_mesh": 0.0, "parting_C1–H3_Å": 1.68, "bonded": "C to 1 Ir; H to 1 Ir"}, "after": {"eV_against_the_top_on_the_structures_mesh": -0.27, "parting_C1–H3_Å": 2.43, "bonded": "C to 1 Ir; H to 3 Ir"}}, "at_the_top": {"bonds_to_the_slab_Å": {"C1–Ir(s)": [2.43], "H3–Ir(s)": [1.59]}, "own_bonds_Å": {"C1–H2": 1.1, "C1–H4": 1.09, "C1–O5": 1.35, "O5–H6": 0.99}, "bader_charge_e": 0.25, "bader_charges_e": {"C1": 0.53, "H2": 0.1, "H3": 0.05, "H4": 0.08, "O5": -1.08, "H6": 0.57}, "work_function_eV": {"the_layer_alone": 6.01, "with_it": 5.7}, "wavenumbers_cm-1": "559i 111 140 175 184 305 468 630 847 1062 1124 1202 1383 1431 2143 2949 3094 3325", "to_the_nearest_spectators_Å": ["H6–Cl(l) 2.18", "H2–Cl(l) 2.51", "H4–Cl(l) 2.70"], "structure_Å": "C1 0.00 0.00 2.51; H2 -0.26 -0.98 2.92; H3 -1.22 -0.50 1.47; H4 1.07 0.16 2.39; O5 -0.58 1.07 3.09; H6 -1.55 0.89 3.20; Ir(s) -0.43 -0.18 0.12; Cl(l) -3.43 0.15 2.37; Cl(l) -1.68 -2.96 2.33; Cl(l) 3.74 0.29 1.96"}}, "notes": ["In RPBE the reactant lies above the free molecule at this structure, so barriers and rates from that state mean little there."], "run_times": ["a search for a fragment's layers with the learned potential PET-MAD (112 atoms): 2,053 s on 16 vCPUs (AMD EPYC).", "anneals by molecular dynamics, and relaxations with a learned potential, and not DFT (104 atoms): 101 s on one shared H100.", "relaxations with a learned potential, and not DFT (104 atoms): 1 s on one shared H100.", "rev-vdW-DF2 relaxation of a slab in our DFT code, 5 runs (104 atoms): 65 to 126 s each on 16 vCPUs (AMD EPYC, Intel Xeon).", "rev-vdW-DF2 single point on a slab in our DFT code, with a search for lower electronic states, 3 runs (104 to 110 atoms): 75 to 1,125 s each on 16 vCPUs (AMD EPYC, Intel Xeon).", "a search for a fragment's poses with the learned potential PET-MAD (102 atoms): 256 s on 16 vCPUs (AMD EPYC).", "a search for a step's saddles with the learned potential PET-MAD, 2 runs (102 to 110 atoms): 1,053 to 4,940 s each on 16 vCPUs (AMD EPYC, Intel Xeon).", "a search for a fragment's poses among spectators with the learned potential PET-MAD (110 atoms): 418 s on 16 vCPUs (AMD EPYC).", "rev-vdW-DF2 search for a saddle and its ends in our DFT code, with the learned potential PET-MAD choosing the steps (110 atoms): 1,131 s on 16 vCPUs (AMD EPYC).", "r²SCAN+rVV10 single point on a slab in our DFT code, with a search for lower electronic states, 2 runs (104 to 110 atoms): 242 to 310 s each on 16 vCPUs (AMD EPYC).", "optB88-vdW single point on a slab in our DFT code, with a search for lower electronic states, 2 runs (104 to 110 atoms): 56 to 86 s each on 16 vCPUs (AMD EPYC).", "RPBE single point on a slab in our DFT code, with a search for lower electronic states, 2 runs (104 to 110 atoms): 60 to 95 s each on 16 vCPUs (AMD EPYC).", "rev-vdW-DF2 force constants of an adsorbate by finite differences in our DFT code (110 atoms): 1,697 s on 16 vCPUs (Intel Xeon)."]}